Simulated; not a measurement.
{"formula": "C9H17Cl4N3O5Pt", "space_group": "P-1", "property": "relaxed structure and formation energy", "method": {"name": "r²SCAN+rVV10", "program": "dft", "known_error": "On molecular and organic crystals with hydrogen in our tests, none with a Hubbard U, it put 14 formation energies 0.1 eV per atom below their measured enthalpies, and made volumes 5% too small, on average. Its competing phases and elements may have used any of our builds. Put on one zero, their energies agreed within 0.13 meV per atom in nine of ten, but about one magnetic run in fifty ended in another state."}, "notes": ["The values with spin–orbit coupling rest on a further run, with no atom moved. All the others leave it out.", "The hull is built from a list of measured and predicted phases of these elements, in the same method. Most of those were relaxed by a learned potential and then loosely by DFT, which in a few left the potential's cell as it was.", "In our tests the cohesive energies of 22 transition metals missed by 0.4 eV per atom on average, and a compound carries its elements' errors in proportion.", "The formation energy leaves out zero-point energy, which matters with so much hydrogen, and in our tests those of compounds rich in N–H bonds lay 0.06 to 0.19 eV per atom below their measured enthalpies.", "The cohesive energy is relative to free atoms, and not to free molecules.", "An organic compound can lie far above the hull and still keep, since its bonds change only over high barriers.", "The groups are judged by their atoms' distances, and leave out bonds to metals.", "A label such as N1 counts that element's sites, in the structure's order.", "The formation energy is relative to N₂ molecules, H₂ molecules, fcc Pt, graphite, O₂ molecules and Cl₂ molecules.", "Our list of phases has no other structure of this formula, so none was compared.", "In a crystal of molecules, the gap in r²SCAN+rVV10 was typically 35 to 45% narrower than by G₀W₀ in our tests."], "values": {"formation_energy_eV_per_atom": -0.442, "energy_above_hull_meV_per_atom": 252, "cohesive_energy_eV_per_atom": 4.27, "band_gap_eV": 2.44, "gap_is_direct": false, "least_direct_gap_eV": 2.55, "density_g_per_cm3": 2.36, "volume_Å3_per_atom": 10.52, "magnetic_order": "none", "formation_energy_with_spin_orbit_eV_per_atom": -0.444, "band_gap_with_spin_orbit_eV": 2.47, "least_direct_gap_with_spin_orbit_eV": 2.55, "covalent_groups_of_non_metals_per_formula_unit": {"C3H7NO": 1, "C6H6N2O2": 1, "H2O": 2}, "dimensions_of_bonding": 0, "is_polar": false, "nearest_neighbours_Å": {"H–O": 0.97, "N–H": 1.02, "H–C": 1.08, "N–O": 1.22, "N–C": 1.29, "C–C": 1.38, "N–Pt": 2.02, "H–Cl": 2.17, "Pt–Cl": 2.32}, "neighbours": {"N1": "1 H at 1.02 Å, 1 C at 1.29 Å and 1 Pt at 2.02 Å (C–N–Pt 130°)", "N2": "2 H at 1.03 Å (107° apart), 1 C at 1.44 Å and 1 Pt at 2.12 Å (C–N–Pt 119°)", "N3": "2 O at 1.22 and 1.23 Å (123° apart) and 1 C at 1.45 Å", "H1": "1 N at 1.02 Å, facing 1 O at 1.96 Å (N–H···O 166°)", "H2 and H5": "1 O at 0.97 to 0.98 Å, facing 1 Cl at 2.17 to 2.23 Å (O–H···Cl 162 to 163°)", "H3": "1 O at 0.97 Å, facing 1 Cl at 2.47 Å (O–H···Cl 137°)", "H4": "1 O at 0.99 Å, facing 1 O at 1.64 Å (O–H···O 169°)", "H6, H7, H8, H9, H11, H12, H15, H16 and H17": "1 C at 1.08 to 1.09 Å", "H10 and H13": "1 N at 1.03 Å, facing 1 O at 2.12 to 2.21 Å (N–H···O 111 to 164°)", "H14": "1 O at 1.03 Å, facing 1 O at 1.50 Å (O–H···O 173°)", "Pt": "2 N at 2.02 and 2.12 Å and 4 Cl (1 at 2.32, 1 at 2.33 and 2 at 2.34 Å) [PtN₂Cl₄ octahedron]", "C1, C2, C3 and C6": "1 H at 1.08 Å and 2 C at 1.38 to 1.39 Å (C–C–C 117 to 120°)", "C4 and C5": "2 C at 1.39 Å and 1 N at 1.44 to 1.45 Å", "C7": "1 N at 1.29 Å, 1 O at 1.30 Å (N–C–O 119°) and 1 C at 1.49 Å", "C8": "2 H at 1.09 Å (107° apart) and 2 C at 1.49 and 1.53 Å (C–C–C 112°)", "C9": "3 H at 1.09 Å and 1 C at 1.53 Å", "O1 and O2": "2 H at 0.97 to 0.99 Å (103 to 107° apart)", "O3 and O4": "1 N at 1.22 to 1.23 Å", "O5": "1 H at 1.03 Å and 1 C at 1.30 Å", "Cl1 and Cl4": "1 Pt at 2.32 to 2.33 Å", "Cl2 and Cl3": "1 H at 2.17 to 2.23 Å (bonded to another atom) and 1 Pt at 2.34 Å"}, "lowest_mixture_of_other_formulas": [{"formula": "NH4Cl", "space_group": "P-43m", "share_of_atoms": 0.44, "formation_energy_eV_per_atom": -0.706, "structure_is_from": "the Materials Project"}, {"formula": "(H3O)Cl·2H2O", "space_group": "Cc", "share_of_atoms": 0.202, "formation_energy_eV_per_atom": -1.036, "structure_is_from": "the Materials Project"}, {"formula": "C", "share_of_atoms": 0.194}, {"formula": "CO2", "space_group": "Pa-3", "share_of_atoms": 0.11, "formation_energy_eV_per_atom": -1.384, "structure_is_from": "the Materials Project"}, {"formula": "(NH4)2PtCl6", "space_group": "P2_1/c", "share_of_atoms": 0.031, "formation_energy_eV_per_atom": -0.754, "structure_is_by_analogy": true}, {"formula": "Pt", "share_of_atoms": 0.024}], "energy_above_that_mixture_meV_per_atom": 252}, "structure": {"cell": {"a": 6.635, "b": 8.024, "c": 16.568, "alpha": 78.74, "beta": 81.72, "gamma": 72.25}, "sites": [["N", "2i", 0.1257, 0.0236, 0.1898], ["N", "2i", 0.2837, 0.1927, 0.2998], ["N", "2i", 0.3187, 0.7167, 0.3998], ["H", "2i", 0.0153, 0.9625, 0.1839], ["H", "2i", 0.0887, 0.2769, 0.0324], ["H", "2i", 0.1055, 0.7872, 0.9637], ["H", "2i", 0.0967, 0.1945, 0.9082], ["H", "2i", 0.1332, 0.2826, 0.8148], ["H", "2i", 0.2015, 0.2339, 0.5754], ["H", "2i", 0.2096, 0.0775, 0.4593], ["H", "2i", 0.249, 0.5367, 0.5458], ["H", "2i", 0.2422, 0.7152, 0.1511], ["H", "2i", 0.3184, 0.0585, 0.32], ["H", "2i", 0.3175, 0.885, 0.009], ["H", "2i", 0.3432, 0.5128, 0.286], ["H", "2i", 0.3995, 0.213, 0.254], ["H", "2i", 0.3805, 0.0627, 0.8425], ["H", "2i", 0.4145, 0.1681, 0.9722], ["H", "2i", 0.4756, 0.6599, 0.0234], ["H", "2i", 0.5073, 0.6793, 0.1704], ["Pt", "2i", 0.0068, 0.2513, 0.237], ["C", "2i", 0.2308, 0.2955, 0.5122], ["C", "2i", 0.2359, 0.2071, 0.4474], ["C", "2i", 0.2592, 0.463, 0.4965], ["C", "2i", 0.2771, 0.2852, 0.3664], ["C", "2i", 0.2976, 0.5378, 0.4149], ["C", "2i", 0.3106, 0.4516, 0.3487], ["C", "2i", 0.32, 0.9438, 0.1665], ["C", "2i", 0.3765, 0.7702, 0.1363], ["C", "2i", 0.4427, 0.788, 0.0434], ["O", "2i", 0.0346, 0.2006, 0.0075], ["O", "2i", 0.1519, 0.1687, 0.8515], ["O", "2i", 0.2835, 0.7956, 0.4587], ["O", "2i", 0.3704, 0.7814, 0.3289], ["O", "2i", 0.4682, 0.017, 0.1693], ["Cl", "2i", 0.1409, 0.9093, 0.6508], ["Cl", "2i", 0.1553, 0.4854, 0.7092], ["Cl", "2i", 0.1623, 0.4119, 0.1253], ["Cl", "2i", 0.2938, 0.6936, 0.8331]], "relaxed_in": "r²SCAN+rVV10", "before_relaxation": {"source": "a measured one from the Crystallography Open Database", "space_group": "P-1", "cell": {"a": 6.725, "b": 8.057, "c": 16.873, "alpha": 79.9, "beta": 81.28, "gamma": 72.24}, "sites": [["N", "2i", 0.1334, 0.0117, 0.1922], ["N", "2i", 0.2805, 0.1841, 0.302], ["N", "2i", 0.3206, 0.7104, 0.3996], ["H", "2i", 0.0423, 0.9606, 0.1862], ["H", "2i", 0.0762, 0.2733, 0.033], ["H", "2i", 0.0802, 0.8044, 0.9716], ["H", "2i", 0.126, 0.1782, 0.9032], ["H", "2i", 0.1269, 0.2872, 0.8238], ["H", "2i", 0.207, 0.2439, 0.5649], ["H", "2i", 0.211, 0.093, 0.458], ["H", "2i", 0.2539, 0.5257, 0.5381], ["H", "2i", 0.2602, 0.7097, 0.1487], ["H", "2i", 0.3203, 0.0736, 0.3127], ["H", "2i", 0.3373, 0.8569, 0.0174], ["H", "2i", 0.3387, 0.4941, 0.2963], ["H", "2i", 0.3602, 0.211, 0.2587], ["H", "2i", 0.4119, 0.0611, 0.8322], ["H", "2i", 0.4252, 0.1796, 0.9645], ["H", "2i", 0.4886, 0.6598, 0.0282], ["H", "2i", 0.4976, 0.6742, 0.1669], ["Pt", "2i", 0.0107, 0.2398, 0.2409], ["C", "2i", 0.2304, 0.296, 0.5106], ["C", "2i", 0.2351, 0.2054, 0.4472], ["C", "2i", 0.2595, 0.4617, 0.4952], ["C", "2i", 0.2752, 0.2796, 0.368], ["C", "2i", 0.2972, 0.5315, 0.4153], ["C", "2i", 0.3089, 0.4439, 0.3504], ["C", "2i", 0.3225, 0.9314, 0.1695], ["C", "2i", 0.382, 0.7581, 0.1378], ["C", "2i", 0.452, 0.7754, 0.0464], ["O", "2i", 0.0307, 0.2065, 0.0051], ["O", "2i", 0.1482, 0.1844, 0.8472], ["O", "2i", 0.2873, 0.7916, 0.4576], ["O", "2i", 0.3715, 0.7707, 0.3297], ["O", "2i", 0.4698, 0.0041, 0.1737], ["Cl", "2i", 0.1361, 0.917, 0.6504], ["Cl", "2i", 0.1512, 0.4997, 0.7052], ["Cl", "2i", 0.1667, 0.3953, 0.1328], ["Cl", "2i", 0.2821, 0.7098, 0.8269]]}}, "measured": ["Measured at 100 K: a = 6.725 Å, b = 8.057 Å, c = 16.873 Å, α = 79.90°, β = 81.28° and γ = 72.24° (Chernyshev et al., Dalton transactions, 2012; COD 7029942). The relaxed volume is 3.8% smaller. In the measured cell, the relaxed fractional coordinates put every atom but H within 0.17 Å of its measured place, and every H within 0.27 Å. A measured place of H is often rough, above all where it was found with X-rays, which hardly see H and put it too near the atom that it is bonded to."], "notes_on_the_results": {"notes": ["DFT reaches this structure both by itself and after a learned potential has taken the relaxation's first steps. No distortion of lower symmetry was looked for, except any that an order of spins or orbitals brings, so the crystal may be unstable against one.", "The strongest bonds, judged by their lengths, form separate PtC₉O₃N₃H₁₃Cl₄ and H₂O groups, and the shortest contact between those is H–O at 1.50 Å. Between atoms other than H it is O–O at 2.52 Å.", "No moments survive from a start with parallel spins.", "The band gap is indirect, from Γ to the zone-boundary point k = (0.5, 0.5, 0). The least direct gap lies at the zone-boundary point k = (0, 0.5, 0). Here k is in the reciprocal axes of the conventional cell."]}, "run_times": {"relaxation_and_ground_state": ["The learned potential PET-MAD, first guess at the structure, which DFT may not use (78 atoms): 35 s on 4 vCPUs (Intel Xeon).", "r²SCAN+rVV10 single point, 3 runs (78 atoms): from 8 s (12 k-points) to 41 s (16 k-points, spin-polarised) on 16 vCPUs (Intel Xeon), summing to 79 s.", "r²SCAN+rVV10 relaxation, 3 runs (78 atoms): from 50 s (12 k-points, 11 steps) to 91 s (60 k-points, 2 steps) on 16 vCPUs (Intel Xeon), summing to 3.5 min.", "r²SCAN+rVV10 single point with band energies, 2 runs (78 atoms, 16 k-points): 35 s (bands at 52 k-points) and 61 s (bands at 59 k-points) on 16 vCPUs (Intel Xeon).", "r²SCAN+rVV10+SOC single point with band energies (78 atoms, 12 k-points, bands at 12 k-points): 53 s on 16 vCPUs (Intel Xeon).", "Together these used 2.0 vCPU-hours."]}}